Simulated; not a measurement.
{"material": "Hf0.5Zr0.5O2 with Mg on 3.12% of the cation sites and W on 3.12% of the cation sites, stress-free", "series": ["Fluorite oxides with 1 Mg on cation sites and 1 W on cation sites, in a cell of 32 formula units, stress-free: the host changes", "Hf0.5Zr0.5O2 with 1 X on cation sites and 1 W on cation sites, in a cell of 32 formula units, stress-free: the element X changes", "Hf0.5Zr0.5O2 with n Mg on cation sites and n W on cation sites, in a cell of 32 formula units, stress-free: the number n changes"], "method": "Plane-wave PAW DFT in our DFT code, with static nuclei, in a neutral periodic cell of 32 formula units, Hf15Zr15MgWO64. Structures were searched with the learned potential PET-MAD, which also proposed the steps, and relaxed on r²SCAN+rVV10's forces at the k-point (¼, ¼, ¼). Values in r²SCAN, PBEsol and LDA are each relaxed again in that functional, on its own lattice, and HSE06's are single points on the r²SCAN+rVV10 structures. Energies, gaps and charges are taken on four k-points that include Γ, after a search for lower electronic states, which also tries spin in the main method, and in the others if the gap is narrow. A gap is between the last filled and the first empty level there, a defect's included. The smooth cutoff is centred at 570 eV, or 510 eV in HSE06. The cell's edges are free and its angles held. The polar phase's long axis is a, its polar and spacer layers alternate along b, and its polar axis is c. Space groups are those of the pure oxides. The starting state was tested for a plateau by relaxing its atoms further, towards 0.001 eV/Å, and then its cell if they moved, and any fall of over 0.5 meV per formula unit was kept. The reversed states and any minimum on a route weren't tested so. The cations are in one fixed quasi-random arrangement. Coordinations are Hoppe's effective ones, with their weighted bond lengths. The dopants' and vacancies' sites aren't searched again in the reversed state, so it can differ in energy. Uniform reversal is a climbing elastic band on which the rows of anions along c are held in step, as is the ions' net shift along a and b. The atoms are otherwise free. A barrier is its top over the starting state. That top wasn't tested for a second unstable direction, so a lower way may lie beside it. The polarisation is half the charge that a reversal moves along c, by Berry phases. Those phases, and the images' and the reversed state's energies, are at (¼, ¼, ¼). The steepest slope is the field along c at which the band's own path would run downhill throughout. Nothing is relaxed in a field, so it only estimates the intrinsic coercive field. Real films switch by nuclei and moving walls, at lower fields. The free path holds no atoms, and its barrier depends on the cell's size. It was searched with PET-MAD, on which its way between the saddles rests. The other methods have only the saddle that is highest in the main one.", "known_errors": ["The checks against measurements give mean differences, for r²SCAN+rVV10 unless another method is named. Our marks were set beforehand. A value's is in brackets, and changes between compositions or stresses have to be within 50% of their size, with 80% going the right way.", "The polarisation by the tetragonal route, against spontaneous ones inferred from Y-doped HfO2 films: 12% off on 3 values (mark 20%). This met our marks.", "That polarisation, against √3 times the remanent one of (111) HfO2 films with Ce, Y or Zr: 2.1 times as large on 5 values (mark 20%); the changes are 46% off; 2 of 2 go the right way. This missed our marks. A remanent value counts only the part of a film that is polar and switches.", "The steepest slope of a uniform reversal's energy against its polarisation, on the route where it's least, against the coercive fields along c of (111) HfO2 films with Ce, Y or Zr: 7.7 times as large on 5 values (mark 50%). This missed our marks. Films switch by nuclei and moving walls.", "Barriers have no measured values. Other dopants weren't checked, nor the effects of vacancies or strain.", "VASP's r²SCAN+rVV10 differs by 4% on 22 barriers (of 74 meV per formula unit on average).", "In undoped crystals, on 24 barriers (of 106 meV per formula unit on average), the differences from the RPA are 5% for r²SCAN+rVV10, 7% for r²SCAN, 5% for PBEsol, 9% for LDA and 12% for HSE06.", "The free path is searched twice, the second time harder, and the lower sound one is kept. ", "Our DFT code warns that the Berry phases' mesh is coarse, but 2×2×4 k-points changed 15 polarisations by 0.3% at most.", "Another quasi-random arrangement of the dopants changed 48 uniform barriers by 11% on average, and 37 meV per formula unit at most."], "doubts": ["Some of these results are doubtful; see the notes after them."], "starting_state": {"r²SCAN+rVV10": {"a_b_c_A": [5.245, 5.03, 5.058], "volume_per_cation_site_A3": 33.36, "by_element": {"Mg": {"coordination": 6.3, "bond_A": 2.16, "bader_charge_e": 1.78}, "Hf": {"coordination": 6.7, "bond_A": 2.129, "bader_charge_e": 2.73}, "Zr": {"coordination": 6.7, "bond_A": 2.141, "bader_charge_e": 2.69}, "W": {"coordination": 6.3, "bond_A": 1.971, "bader_charge_e": 3.14}, "O": {"coordination": 3.4, "bond_A": 2.126, "bader_charge_e": -1.35}}, "mean_anion_shifts_from_fluorite_A": {"tetragonal_along_a": 0.356, "polar_along_c": 0.282, "antipolar_along_c": 0.283}}, "gap_eV": {"r²SCAN+rVV10": 2.81, "HSE06": 3.85}}, "uniform_reversal": {"by the tetragonal structure": {"motion": "The threefold oxygens go back through their fluorite sites, and the same layers end polar.", "barrier_meV_per_formula_unit": {"r²SCAN+rVV10": 54.3, "r²SCAN": 51.2, "PBEsol": 51.7, "LDA": 50.4, "HSE06": 49.6}, "polarisation_uC_per_cm2": {"r²SCAN+rVV10": 53.2, "r²SCAN": 50.7, "PBEsol": 53.7, "LDA": 56.2}, "steepest_slope_as_a_field_there_and_back_MV_per_cm": {"r²SCAN+rVV10": [13.0, 12.8], "r²SCAN": [11.4, 11.1], "PBEsol": [13.4, 12.8], "LDA": [13.0, 12.8]}, "reversed_state's_energy_meV_per_formula_unit": {"r²SCAN+rVV10": 0.0, "r²SCAN": -0.1, "PBEsol": 0.0, "LDA": 0.3}, "r²SCAN+rVV10": {"tetragonal_minimum": "none, so the band may pass by other structures", "anions'_mean_travel_against_the_cations_A": 0.564, "effective_charge_of_an_anion_over_that_travel_e": -1.96, "images": {"charge_switched_uC_per_cm2": [0.0, 7.3, 14.4, 22.4, 33.3, 42.7, 54.3, 64.0, 70.4, 83.3, 92.0, 99.2, 106.4], "energy_meV_per_formula_unit": [0.0, 7.4, 24.9, 44.3, 53.5, 50.9, 49.8, 52.6, 54.3, 45.1, 24.8, 7.3, 0.0], "largest_force_left_eV_per_A": 0.05}}, "top": {"r²SCAN+rVV10": {"a_b_c_A": [5.224, 5.065, 5.062], "volume_per_cation_site_A3": 33.49, "by_element": {"Mg": {"coordination": 6.0, "bond_A": 2.164, "bader_charge_e": 1.78}, "Hf": {"coordination": 6.3, "bond_A": 2.123, "bader_charge_e": 2.73}, "Zr": {"coordination": 6.3, "bond_A": 2.135, "bader_charge_e": 2.69}, "W": {"coordination": 4.9, "bond_A": 1.89, "bader_charge_e": 3.12}, "O": {"coordination": 3.1, "bond_A": 2.117, "bader_charge_e": -1.35}}, "mean_anion_shifts_from_fluorite_A": {"tetragonal_along_a": 0.302, "polar_along_c": -0.086, "antipolar_along_c": -0.067}}, "gap_eV": {"r²SCAN+rVV10": 3.16, "HSE06": 4.2}}}, "with the layers changing roles": {"motion": "The spacer layers turn polar as the polar ones turn into spacers. Halfway is the Pbcn structure, or the tetragonal one where the antipolar shift vanishes.", "barrier_meV_per_formula_unit": {"r²SCAN+rVV10": 77.0, "r²SCAN": 49.0, "PBEsol": 77.3, "LDA": 124.1, "HSE06": 34.3}, "HSE06_along_the_band": {"about": "The r²SCAN+rVV10 top is image 8, where the start is 0. HSE06 was run on each inner image whose r²SCAN+rVV10 energy over the start is positive and exceeds 80% of HSE06's at that top, and its highest counts as its top. Its own path wasn't relaxed.", "energy_by_image_meV_per_formula_unit": {"2": 20.6, "3": 31.0, "4": 24.3, "5": 11.7, "6": -0.6, "7": 12.9, "8": 29.8, "9": 34.3, "10": 20.5}}, "another_way": "In r²SCAN+rVV10 this band keeps an antipolar shift halfway, as the Pbcn structure does. A second band to the same state, begun by the tetragonal structure, has a barrier of 53.8 meV per formula unit. So this route's other values aren't for the lowest way to that state.", "polarisation_uC_per_cm2": {"r²SCAN+rVV10": 52.9, "r²SCAN": 50.4, "PBEsol": 53.4, "LDA": 56.0}, "steepest_slope_as_a_field_there_and_back_MV_per_cm": {"r²SCAN+rVV10": [12.5, 13.2], "r²SCAN": [12.2, 9.7], "PBEsol": [12.6, 13.0], "LDA": [17.0, 15.3]}, "reversed_state's_energy_meV_per_formula_unit": {"r²SCAN+rVV10": -0.9, "r²SCAN": -1.0, "PBEsol": -0.6, "LDA": -0.8}, "antipolar_shift_near_halfway_A": {"r²SCAN+rVV10": 0.39, "r²SCAN": 0.39, "PBEsol": 0.39, "LDA": 0.37}, "r²SCAN+rVV10": {"anions'_mean_travel_against_the_cations_A": 0.561, "effective_charge_of_an_anion_over_that_travel_e": -1.97, "images": {"charge_switched_uC_per_cm2": [0.0, 10.3, 21.3, 32.4, 43.2, 48.4, 52.9, 57.1, 63.0, 72.7, 84.0, 95.7, 105.8], "energy_meV_per_formula_unit": [0.0, 12.9, 40.2, 64.6, 74.0, 71.3, 67.9, 72.2, 77.1, 67.5, 40.2, 11.3, -0.9], "largest_force_left_eV_per_A": 0.05}}, "top": {"r²SCAN+rVV10": {"a_b_c_A": [5.542, 5.0, 5.139], "volume_per_cation_site_A3": 35.6, "by_element": {"Mg": {"coordination": 5.9, "bond_A": 2.116, "bader_charge_e": 1.77}, "Hf": {"coordination": 5.7, "bond_A": 2.078, "bader_charge_e": 2.73}, "Zr": {"coordination": 5.7, "bond_A": 2.097, "bader_charge_e": 2.7}, "W": {"coordination": 5.6, "bond_A": 1.907, "bader_charge_e": 3.18}, "O": {"coordination": 2.8, "bond_A": 2.078, "bader_charge_e": -1.35}}, "mean_anion_shifts_from_fluorite_A": {"tetragonal_along_a": 0.496, "polar_along_c": -0.059, "antipolar_along_c": 0.318}}, "gap_eV": {"r²SCAN+rVV10": 3.35, "HSE06": 4.41}}}, "across the cation planes": {"motion": "The threefold oxygens go on through a plane of cations, by the Pbcm structure. That moves charge the opposite way to the other two routes.", "barrier_meV_per_formula_unit": {"r²SCAN+rVV10": 146.5, "r²SCAN": 159.5, "PBEsol": 149.5, "LDA": 145.6, "HSE06": 177.8}, "polarisation_uC_per_cm2": {"r²SCAN+rVV10": 68.5, "r²SCAN": 70.3, "PBEsol": 68.3, "LDA": 67.7}, "steepest_slope_as_a_field_there_and_back_MV_per_cm": {"r²SCAN+rVV10": [16.0, 15.9], "r²SCAN": [16.9, 16.9], "LDA": [16.7]}, "reversed_state's_energy_meV_per_formula_unit": {"r²SCAN+rVV10": -0.1, "r²SCAN": -0.3, "PBEsol": 0.1, "LDA": 0.0}, "r²SCAN+rVV10": {"anions'_mean_travel_against_the_cations_A": 0.703, "effective_charge_of_an_anion_over_that_travel_e": -2.03, "images": {"charge_switched_uC_per_cm2": [0.0, 8.5, 18.9, 32.9, 49.8, 68.5, 87.3, 103.9, 117.8, 128.4, 137.0], "energy_meV_per_formula_unit": [0.0, 9.3, 37.5, 83.8, 128.3, 146.5, 127.8, 82.9, 37.5, 9.2, -0.1], "largest_force_left_eV_per_A": 0.07}}, "top": {"r²SCAN+rVV10": {"a_b_c_A": [5.266, 4.976, 4.971], "volume_per_cation_site_A3": 32.56, "by_element": {"Mg": {"coordination": 5.8, "bond_A": 2.128, "bader_charge_e": 1.77}, "Hf": {"coordination": 6.2, "bond_A": 2.117, "bader_charge_e": 2.72}, "Zr": {"coordination": 6.2, "bond_A": 2.127, "bader_charge_e": 2.67}, "W": {"coordination": 5.7, "bond_A": 1.93, "bader_charge_e": 3.12}, "O": {"coordination": 3.0, "bond_A": 2.1, "bader_charge_e": -1.34}}, "mean_anion_shifts_from_fluorite_A": {"tetragonal_along_a": 0.368, "polar_along_c": 0.621, "antipolar_along_c": 0.619}}, "gap_eV": {"r²SCAN+rVV10": 2.72, "HSE06": 3.73}}}}, "easiest_uniform_route": {"r²SCAN+rVV10": "with the layers changing roles or by the tetragonal structure (within 2 meV)", "r²SCAN": "with the layers changing roles", "note": "r²SCAN+rVV10 counts the second band with the layers changing roles. The other methods have only the first bands."}, "lowest_free_path_found": {"search": "PET-MAD relaxed 14 paths, towards 3 reversed states. The one that was kept, by its r²SCAN+rVV10 top, began as the route by the tetragonal structure, taken as a moving front. It has 1 high summit in PET-MAD, of which r²SCAN+rVV10 refined 1. No path began from the second, lower band with the layers changing roles, which might have led to a lower one.", "barrier_meV_per_formula_unit": {"r²SCAN+rVV10": 40.7, "r²SCAN": 41.1, "PBEsol": 39.7}, "r²SCAN+rVV10": {"barrier_eV_per_cell": 1.3, "barrier_over_the_lowest_uniform_one": 0.76, "rows_of_oxygen_at_the_top": {"under a fifth of the way": 0, "on their way": 8, "over four fifths of the way": 0}}, "top": {"r²SCAN+rVV10": {"a_b_c_A": [5.195, 5.064, 5.062], "volume_per_cation_site_A3": 33.29, "by_element": {"Mg": {"coordination": 5.8, "bond_A": 2.132, "bader_charge_e": 1.77}, "Hf": {"coordination": 6.5, "bond_A": 2.133, "bader_charge_e": 2.74}, "Zr": {"coordination": 6.6, "bond_A": 2.148, "bader_charge_e": 2.7}, "W": {"coordination": 4.1, "bond_A": 1.825, "bader_charge_e": 3.08}, "O": {"coordination": 3.2, "bond_A": 2.122, "bader_charge_e": -1.35}}, "mean_anion_shifts_from_fluorite_A": {"tetragonal_along_a": 0.276, "polar_along_c": -0.013, "antipolar_along_c": -0.001}}, "gap_eV": {"r²SCAN+rVV10": 3.16, "HSE06": 4.2}}}, "changes": {"from": "Hf0.5Zr0.5O2, stress-free", "the barrier to uniform reversal by the tetragonal structure, in meV per formula unit": {"r²SCAN+rVV10": -7.9, "r²SCAN": -9.9, "PBEsol": -7.5, "LDA": -6.5, "HSE06": -9.8, "methods_agree_on_the_sign": "yes"}, "the barrier to uniform reversal with the layers changing roles, in meV per formula unit": {"r²SCAN+rVV10": -21.3, "r²SCAN": -21.1, "PBEsol": -20.0, "LDA": -20.6, "HSE06": -20.0, "methods_agree_on_the_sign": "yes"}, "the barrier to uniform reversal across the cation planes, in meV per formula unit": {"r²SCAN+rVV10": -1.7, "r²SCAN": -2.3, "PBEsol": -2.9, "LDA": -2.7, "HSE06": -3.7, "methods_agree_on_the_sign": "too close to tell"}, "the barrier on the lowest free path found, in meV per formula unit": {"methods_agree_on_the_sign": "yes among these, but there is no value in LDA", "note": "The two paths lead to different reversed states, by different routes, which the methods can rank differently."}, "the polarisation that reverses by the tetragonal structure, in μC/cm²": {"r²SCAN+rVV10": -0.6, "r²SCAN": -1.3, "PBEsol": -0.8, "LDA": -0.5, "methods_agree_on_the_sign": "yes"}, "the polarisation that reverses across the cation planes, in μC/cm²": {"r²SCAN+rVV10": 1.2, "r²SCAN": 1.8, "PBEsol": 1.3, "LDA": 1.0, "methods_agree_on_the_sign": "yes"}}, "r²SCAN+rVV10_structure_at_the_top_by_the_tetragonal_structure": {"cell_A": [[10.449, 0.0, 0.0], [0.0, 10.13, 0.0], [0.0, 0.0, 10.123]], "fractional_positions": {"Mg": "0.9991 0.9935 0.0259", "Hf": "0.9938 0.0046 0.5199; 0.0053 0.2404 0.7803; 0.9936 0.5073 0.5246; 0.9987 0.7548 0.2678; 0.2400 0.2447 0.5323; 0.2328 0.7540 0.5269; 0.5088 0.2501 0.2767; 0.5033 0.2490 0.7762; 0.5006 0.5031 0.0202; 0.4984 0.5056 0.5315; 0.5124 0.7544 0.2733; 0.7587 0.0047 0.7762; 0.7431 0.2438 0.0232; 0.7459 0.2442 0.5268; 0.7484 0.7531 0.0168", "Zr": "0.9913 0.2385 0.2615; 0.9991 0.4911 0.0205; 0.0011 0.7495 0.7818; 0.2572 0.0055 0.2743; 0.2508 0.0016 0.7784; 0.2400 0.2403 0.0263; 0.2512 0.5007 0.7751; 0.2504 0.7532 0.0225; 0.4959 0.0047 0.0241; 0.4936 0.0037 0.5257; 0.5021 0.7490 0.7732; 0.7562 0.9972 0.2665; 0.7586 0.5002 0.2716; 0.7553 0.5006 0.7728; 0.7445 0.7492 0.5239", "W": "0.2685 0.5073 0.2779", "O": "0.1465 0.1136 0.1508; 0.0997 0.1412 0.4029; 0.1440 0.1145 0.6465; 0.1053 0.1158 0.8984; 0.0894 0.3526 0.1305; 0.1819 0.3936 0.3837; 0.0907 0.3624 0.6321; 0.1540 0.3648 0.8864; 0.1708 0.5977 0.1535; 0.0985 0.6323 0.3962; 0.1452 0.6153 0.6446; 0.1034 0.6171 0.9005; 0.1031 0.8494 0.1315; 0.1524 0.8846 0.3927; 0.0848 0.8617 0.6319; 0.1601 0.8555 0.8766; 0.3972 0.1380 0.1466; 0.3514 0.1433 0.3965; 0.3924 0.1367 0.6478; 0.3542 0.1255 0.8990; 0.3334 0.3909 0.1491; 0.4221 0.4064 0.3732; 0.3438 0.3871 0.6336; 0.4038 0.3764 0.8955; 0.4090 0.6267 0.1532; 0.3414 0.6352 0.3895; 0.3930 0.6364 0.6419; 0.3544 0.6230 0.8990; 0.3505 0.8864 0.1356; 0.4079 0.8864 0.3820; 0.3370 0.8893 0.6309; 0.4025 0.8784 0.8888; 0.6425 0.1227 0.1474; 0.5999 0.1202 0.3979; 0.6448 0.1195 0.6486; 0.6020 0.1230 0.8966; 0.5904 0.3688 0.1347; 0.6658 0.3611 0.3827; 0.5917 0.3652 0.6352; 0.6534 0.3702 0.8870; 0.6579 0.6242 0.1453; 0.5970 0.6213 0.3982; 0.6441 0.6189 0.6474; 0.6024 0.6236 0.8974; 0.6001 0.8717 0.1357; 0.6562 0.8659 0.3843; 0.5878 0.8648 0.6336; 0.6527 0.8719 0.8852; 0.8884 0.1177 0.1454; 0.8488 0.1268 0.3998; 0.8977 0.1349 0.6469; 0.8489 0.1410 0.8903; 0.8430 0.3725 0.1373; 0.9216 0.3860 0.3819; 0.8395 0.3908 0.6278; 0.9054 0.3844 0.8810; 0.9127 0.6163 0.1496; 0.8488 0.6302 0.3969; 0.8952 0.6363 0.6456; 0.8525 0.6302 0.8965; 0.8484 0.8644 0.1427; 0.9064 0.8863 0.3815; 0.8366 0.8953 0.6251; 0.9010 0.8860 0.8824"}}, "notes_on_the_results": {"doubts": ["In LDA the band with the layers changing roles turns sharply at its highest image, which thus wasn't climbing when the band ended. So that barrier is only that image's height, and may be no saddle's.", "In LDA no saddle was found near the free path's top, so it has no value there."]}, "run_times": ["tighter r²SCAN+rVV10 relaxations of the phases in our DFT code, 15 runs (96 atoms): 53 to 154 s each on 8 vCPUs (AMD EPYC 9755).", "one route's r²SCAN+rVV10 relaxations and elastic bands in our DFT code, with starts and steps from PET-MAD, 4 runs (96 atoms): 719 to 2,052 s each on 8 vCPUs (AMD EPYC 9755).", "a search for paths with PET-MAD, and its r²SCAN+rVV10 saddles in our DFT code, 2 runs (96 atoms): 1,504 to 1,518 s each on 16 vCPUs (Intel Xeon 6975P-C, Intel Xeon Platinum 8488C).", "r²SCAN+rVV10 single points in our DFT code, with a search for lower electronic states and Bader charges (96 atoms): 2,147 s on 8 vCPUs (AMD EPYC 9755).", "the phases, bands and saddle relaxed again in r²SCAN, in our DFT code, with steps from PET-MAD (96 atoms): 3,518 s on 8 vCPUs (AMD EPYC 9755).", "tighter r²SCAN relaxations of the phases in our DFT code (96 atoms): 273 s on 8 vCPUs (AMD EPYC 9755).", "r²SCAN single points in our DFT code, with a search for lower electronic states (96 atoms): 785 s on 8 vCPUs (AMD EPYC 9755).", "the phases, bands and saddle relaxed again in PBEsol, in our DFT code, with steps from PET-MAD (96 atoms): 1,188 s on 8 vCPUs (AMD EPYC 9755).", "tighter PBEsol relaxations of the phases in our DFT code (96 atoms): 635 s on 8 vCPUs (AMD EPYC 9755).", "PBEsol single points in our DFT code, with a search for lower electronic states (96 atoms): 255 s on 8 vCPUs (AMD EPYC 9755).", "the phases, bands and saddle relaxed again in LDA, in our DFT code, with steps from PET-MAD (96 atoms): 2,517 s on 8 vCPUs (AMD EPYC 9755).", "tighter LDA relaxations of the phases in our DFT code (96 atoms): 264 s on 8 vCPUs (AMD EPYC 9755).", "LDA single points in our DFT code, with a search for lower electronic states (96 atoms): 186 s on 8 vCPUs (AMD EPYC 9755).", "HSE06 single points in our DFT code, with a search for lower electronic states, 2 runs (96 atoms): 83 to 104 s each on one H100.", "r²SCAN+rVV10 single points in our DFT code, with a search for lower electronic states and Berry phases (96 atoms): 2,394 s on 8 vCPUs (AMD EPYC 9755).", "r²SCAN single points in our DFT code, with a search for lower electronic states and Berry phases (96 atoms): 2,214 s on 8 vCPUs (AMD EPYC 9755).", "PBEsol single points in our DFT code, with a search for lower electronic states and Berry phases (96 atoms): 559 s on 8 vCPUs (AMD EPYC 9755).", "LDA single points in our DFT code, with a search for lower electronic states and Berry phases (96 atoms): 562 s on 8 vCPUs (AMD EPYC 9755).", "r²SCAN+rVV10 single points in our DFT code, with a search for lower electronic states, 3 runs (96 atoms): 275 to 346 s each on 8 vCPUs (AMD EPYC 9755, Intel Xeon Platinum 8488C)."]}